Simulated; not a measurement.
{"formula": "Cd3SeS2", "space_group": "Fdd2", "property": "phonon spectrum", "method": {"name": "harmonic phonons by finite displacements in r²SCAN+rVV10", "program": "The DFT code for the forces and phonopy 4.13 for the interpolation, with our own scripts for the force constants and sums", "known_error": "In our tests of r²SCAN on insulators without moments, the highest optical frequency at Γ, without any longitudinal shift, was typically 1.3% from the measured one (91 crystals) and the entropy at 298 K 1.2% (62), with nine in ten within about 6 and 4%, but one soft polar mode was 30% too low."}, "notes": ["The force constants are from frozen waves at 5 distinct wavevectors, on a superlattice that is at least 14 Å across.", "The LO–TO splitting is from Born charges and ε∞ found by perturbation theory with r²SCAN.", "The optical frequencies at Γ are without the shift of the longitudinal modes.", "The sums over the modes are given whether or not the crystal survives to each temperature, and leave out anharmonicity and thermal expansion.", "An instability between the calculated wavevectors could be missed, as could a weak one to a uniform strain.", "The Debye temperature is that of a Debye spectrum with the same mean frequency, and can lie far from the usual one, which rests on the sound waves.", "The dispersion's lines are in the reciprocal axes of the conventional cell, and run from Γ up to the wave that doubles the primitive cell. A point with * is interpolated, which is least sure for the lowest branches, and can make a real mode imaginary. At ζ = 0 the longitudinal modes have their shift for that direction.", "Wavevectors q are in the reciprocal axes of the conventional cell. After ≡ comes the shortest equivalent one.", "The remaining notes are on the crystal's structure and ground state.", "The gap in r²SCAN+rVV10 is typically 20 to 30% too narrow, by our tests."], "values": {"has_imaginary_modes": false, "highest_frequency_cm-1": 297, "optical_frequencies_at_gamma_cm-1": [30, 31, 40, 41, 41, 42, 44, 45, 46, 47, 48, 51, 53, 54, 55, 56, 58, 58, 67, 68, 70, 71, 92, 94, 128, 128, 128, 129, 132, 133, 135, 136, 147, 177, 177, 178, 180, 180, 182, 182, 186, 187, 187, 189, 192, 247, 248, 248, 250, 259, 261, 261, 262, 265, 266, 268, 270, 271, 278, 279, 280, 281, 282, 283, 284, 286, 287, 292, 294], "highest_longitudinal_frequency_at_gamma_cm-1": 297, "frequencies_at_zone_boundary_cm-1": {"q = (0, 1, 0)": [17, 17, 28, 28, 35, 35, 36, 36, 41, 41, 46, 46, 50, 50, 52, 52, 54, 54, 60, 60, 64, 64, 67, 67, 68, 68, 118, 118, 129, 129, 132, 132, 133, 133, 142, 142, 178, 178, 179, 179, 182, 182, 185, 185, 187, 187, 194, 194, 248, 248, 253, 253, 261, 261, 263, 263, 268, 268, 269, 269, 278, 278, 281, 281, 283, 283, 286, 286, 287, 287, 295, 295], "q = (1/2, 1/2, 1/2)": [30, 31, 36, 37, 39, 41, 43, 45, 46, 46, 47, 49, 51, 52, 53, 53, 57, 59, 63, 63, 66, 67, 68, 70, 93, 95, 103, 106, 123, 123, 127, 128, 129, 131, 132, 134, 178, 180, 180, 181, 184, 184, 185, 186, 189, 191, 192, 193, 250, 252, 258, 260, 261, 263, 264, 265, 266, 267, 269, 270, 276, 278, 278, 280, 282, 283, 286, 286, 289, 291, 292, 293], "q = (1, 0, 0) ≡ (0, 1, 1)": [35, 35, 35, 35, 39, 39, 41, 41, 43, 43, 45, 45, 46, 46, 50, 50, 51, 51, 53, 53, 54, 54, 64, 64, 104, 104, 106, 106, 118, 118, 132, 132, 137, 137, 138, 138, 181, 181, 182, 182, 184, 184, 185, 185, 186, 186, 192, 192, 253, 253, 254, 254, 262, 262, 264, 264, 267, 267, 268, 268, 273, 273, 276, 276, 285, 285, 286, 286, 288, 288, 290, 290], "q = (0, 0, 1)": [36, 36, 37, 37, 40, 40, 42, 42, 42, 42, 43, 43, 47, 47, 48, 48, 50, 50, 51, 51, 60, 60, 62, 62, 98, 98, 122, 122, 123, 123, 124, 124, 124, 124, 146, 146, 180, 180, 182, 182, 184, 184, 185, 185, 186, 186, 192, 192, 254, 254, 258, 258, 259, 259, 263, 263, 267, 267, 267, 267, 274, 274, 276, 276, 284, 284, 286, 286, 288, 288, 290, 290]}, "dispersion_cm-1": {"(ζ, 0, 0)": {"ζ = 0": [0, 0, 0, 30, 31, 40, 41, 41, 42, 44, 45, 46, 47, 48, 51, 53, 54, 55, 56, 58, 58, 67, 68, 70, 71, 92, 94, 128, 128, 128, 129, 131, 133, 135, 136, 147, 177, 177, 180, 180, 181, 182, 186, 187, 187, 188, 192, 195, 248, 248, 250, 258, 261, 261, 262, 264, 266, 268, 270, 271, 278, 279, 279, 280, 281, 283, 284, 285, 287, 292, 293, 294], "ζ = 1/2*": [23, 38, 38, 41, 41, 42, 43, 43, 46, 46, 48, 48, 49, 49, 54, 55, 57, 60, 61, 63, 64, 64, 67, 68, 73, 109, 110, 115, 115, 116, 116, 129, 129, 135, 136, 138, 178, 180, 181, 182, 183, 185, 185, 187, 189, 189, 192, 193, 250, 253, 259, 262, 262, 263, 263, 265, 266, 266, 269, 269, 276, 277, 279, 282, 283, 285, 285, 285, 289, 290, 291, 292], "ζ = 1": [35, 35, 35, 35, 39, 39, 41, 41, 43, 43, 45, 45, 46, 46, 50, 50, 51, 51, 53, 53, 54, 54, 64, 64, 104, 104, 106, 106, 118, 118, 132, 132, 137, 137, 138, 138, 181, 181, 182, 182, 184, 184, 185, 185, 186, 186, 192, 192, 253, 253, 254, 254, 262, 262, 264, 264, 267, 267, 268, 268, 273, 273, 276, 276, 285, 285, 286, 286, 288, 288, 290, 290]}, "(0, ζ, 0)": {"ζ = 0": [0, 0, 0, 30, 31, 40, 41, 41, 42, 44, 45, 46, 47, 48, 51, 53, 54, 55, 56, 58, 58, 67, 68, 70, 71, 92, 94, 128, 128, 128, 129, 131, 133, 135, 136, 147, 177, 178, 180, 180, 181, 182, 184, 186, 187, 189, 192, 195, 247, 248, 250, 259, 261, 261, 262, 265, 265, 268, 269, 271, 277, 278, 279, 281, 282, 283, 284, 286, 287, 289, 294, 297], "ζ = 1/2*": [8, 15, 24, 27, 35, 37, 38, 39, 41, 42, 43, 46, 46, 48, 48, 50, 56, 57, 58, 62, 63, 66, 68, 69, 69, 75, 107, 125, 128, 128, 131, 131, 134, 134, 138, 145, 177, 178, 179, 180, 182, 182, 185, 186, 187, 188, 193, 195, 247, 248, 250, 256, 261, 261, 264, 264, 265, 268, 268, 271, 278, 278, 280, 281, 283, 283, 285, 286, 287, 288, 295, 296], "ζ = 1": [17, 17, 28, 28, 35, 35, 36, 36, 41, 41, 46, 46, 50, 50, 52, 52, 54, 54, 60, 60, 64, 64, 67, 67, 68, 68, 118, 118, 129, 129, 132, 132, 133, 133, 142, 142, 178, 178, 179, 179, 182, 182, 185, 185, 187, 187, 194, 194, 248, 248, 253, 253, 261, 261, 263, 263, 268, 268, 269, 269, 278, 278, 281, 281, 283, 283, 286, 286, 287, 287, 295, 295]}, "(0, 0, ζ)": {"ζ = 0": [0, 0, 0, 30, 31, 40, 41, 41, 42, 44, 45, 46, 47, 48, 51, 53, 54, 55, 56, 58, 58, 67, 68, 70, 71, 92, 94, 128, 128, 128, 129, 131, 133, 135, 136, 147, 177, 178, 179, 180, 181, 182, 186, 187, 187, 189, 192, 193, 247, 248, 250, 256, 259, 261, 262, 265, 266, 268, 270, 271, 278, 279, 280, 281, 282, 283, 284, 286, 287, 292, 293, 294], "ζ = 1/2*": [18, 26, 30, 31, 35, 37, 42, 42, 43, 45, 46, 46, 46, 48, 51, 54, 54, 54, 55, 58, 59, 60, 62, 63, 64, 108, 109, 125, 125, 125, 126, 130, 131, 131, 141, 141, 178, 180, 181, 181, 183, 183, 186, 186, 187, 188, 192, 193, 251, 251, 252, 257, 259, 260, 264, 264, 266, 266, 266, 269, 278, 278, 278, 279, 284, 284, 284, 285, 285, 291, 292, 294], "ζ = 1": [36, 36, 37, 37, 40, 40, 42, 42, 42, 42, 43, 43, 47, 47, 48, 48, 50, 50, 51, 51, 60, 60, 62, 62, 98, 98, 122, 122, 123, 123, 124, 124, 124, 124, 146, 146, 180, 180, 182, 182, 184, 184, 185, 185, 186, 186, 192, 192, 254, 254, 258, 258, 259, 259, 263, 263, 267, 267, 267, 267, 274, 274, 276, 276, 284, 284, 286, 286, 288, 288, 290, 290]}}, "density_of_states": {"bin_width_cm-1": 20, "percent_of_modes": [0, 7, 20, 7, 1, 3, 10, 1, 3, 14, 0, 0, 6, 15, 12]}, "mean_frequency_cm-1": 158, "mean_frequency_by_element_cm-1": {"Cd": 99, "Se": 151, "S": 249}, "debye_temperature_of_the_mean_frequency_K": 303, "widest_gap_cm-1": 52, "branch_groups": [{"branches": 36, "range_cm-1": [0, 147], "kinetic_energy_percent": {"Cd": 83}}, {"branches": 12, "range_cm-1": [177, 195], "kinetic_energy_percent": {"Se": 71, "Cd": 28}}, {"branches": 24, "range_cm-1": [247, 297], "kinetic_energy_percent": {"S": 88, "Cd": 11}}], "zero_point_energy_meV_per_atom": 29.4, "vibrational_free_energy_meV_per_atom": {"50 K": 28, "100 K": 22, "200 K": -2, "298 K": -37, "600 K": -187, "1000 K": -446}, "vibrational_entropy_J_per_K_mol_atoms": {"50 K": 7.3, "100 K": 16.2, "200 K": 29.6, "298 K": 38.6, "600 K": 55.5, "1000 K": 68.1}, "isochoric_heat_capacity_J_per_K_mol_atoms": {"50 K": 9.5, "100 K": 16.2, "200 K": 21.8, "298 K": 23.4, "600 K": 24.5, "1000 K": 24.8}, "isochoric_specific_heat_at_298_K_J_per_g_K": 0.293, "mean_on_site_force_constant_N_per_m": {"Cd": 95, "Se": 123, "S": 126}, "rms_displacement_along_one_axis_at_298_K_Å": {"Cd": 0.142, "Se": 0.129, "S": 0.125}, "rms_displacement_along_one_axis_at_0_K_Å": {"Cd": 0.047, "Se": 0.046, "S": 0.054}, "rms_displacement_by_axis_at_298_K_Å": {"Cd": {"a": 0.146, "b": 0.14, "c": 0.142}, "Se": {"a": 0.133, "b": 0.126, "c": 0.127}, "S": {"a": 0.13, "b": 0.122, "c": 0.123}}}, "structure": {"cell": {"a": 8.391, "b": 25.18, "c": 11.857}, "sites": [["Cd", "16b", 0.0003, 0.2462, 0], ["Cd", "16b", 0.007, 0.0815, 0.5045], ["Cd", "16b", 0.0073, 0.4174, 0.5066], ["Se", "16b", 0.0007, 0.3317, 0.1283], ["S", "8a", 0, 0, 0.1292], ["S", "8a", 0, 0, 0.6293], ["S", "16b", 0.0004, 0.1656, 0.1284]], "relaxed_in": "r²SCAN+rVV10", "starting_structure": "a calculated one from the Alexandria database"}, "ground_state": {"method": "r²SCAN+rVV10", "program": "dft", "energy_above_hull_meV_per_atom": 5, "magnetic_order": "none"}, "notes_on_the_results": {"notes": ["The zone's boundary is listed only where a wave doubles the cell. The softest mode there has 71% of its kinetic energy on Cd, 17% on Se and 12% on S, and moves the atoms mostly along a."]}, "run_times": {"this_property": ["r²SCAN+rVV10 single point, 166 runs: from 26 s (24 atoms, 72 k-points) to 4.2 min (48 atoms, 36 k-points) on 16 vCPUs, summing to 4.8 h.", "r²SCAN DFPT permittivity and Born charges with their ground state (24 atoms, 48 k-points, 160-point k-mesh for the density and further k-points of its own for the field's response): 4.7 min on 16 vCPUs (AMD EPYC).", "phonopy, phonon spectrum and thermal properties from given force constants (24 atoms): 5 s on 4 vCPUs (AMD EPYC).", "phonopy, phonon density of states from given force constants (24 atoms): 2 s on 4 vCPUs (AMD EPYC).", "phonopy, phonon dispersion from given force constants (24 atoms): 1 s on 4 vCPUs (AMD EPYC).", "Together these used 78 vCPU-hours."]}}